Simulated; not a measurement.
{"formula": "Mg3ZnTe4", "space_group": "P-43m", "property": "band gap under pressure", "method": {"name": "r²SCAN+rVV10, from cells of slightly less and more volume with the shape and atoms relaxed, at 0 K", "program": "dft", "known_error": "In our tests of r²SCAN on nine mostly stiff crystals without moments, the gap's dE/d ln V was on average 1.0 eV from the measured one and its dE/dP 7 meV per GPa, though a soft crystal's error per GPa can be many times that."}, "notes": ["The slopes leave out spin–orbit coupling, which can change them.", "The remaining notes are on the crystal's structure and ground state.", "The gap in r²SCAN+rVV10 is typically 20 to 30% too narrow, by our tests.", "With spin–orbit coupling a gap in r²SCAN+rVV10 is usually too narrow, so it needn't be nearer the real one than the gap without."], "values": {"gap_slope_with_pressure_meV_per_GPa": null, "gap_slope_with_log_volume_eV": null, "least_direct_gap_slope_with_log_volume_eV": -2.8, "hydrostatic_bulk_modulus_GPa": 41.5}, "structure": {"cell": {"a": 6.352}, "sites": [["Mg", "3c", 0, 0.5, 0.5], ["Zn", "1a", 0, 0, 0], ["Te", "4e", 0.2421, 0.2421, 0.2421]], "relaxed_in": "r²SCAN+rVV10", "starting_structure": "a calculated one from the Alexandria database"}, "ground_state": {"method": "r²SCAN+rVV10", "program": "dft", "energy_above_hull_meV_per_atom": 15, "band_gap_eV": 2.41, "band_gap_with_spin_orbit_eV": 2.15, "magnetic_order": "none"}, "notes_on_the_results": {"notes": ["With 2% less and more volume (steps of 0.02 in ln V), and the shape and atoms relaxed, the pressure changes by +0.87 and −0.80 GPa, which is a bulk modulus of 41.5 GPa.", "The r²SCAN+rVV10 gap changes by +32 meV when squeezed and by −48 meV when stretched. Those make no single slope, as the bottom of the conduction bands moves to another k-point when stretched. The squeezed side alone gives a dE/d ln V of −1.59 eV and the stretched side −2.39, and neither counts as a result.", "The least direct gap changes by +53 meV when squeezed and by −59 meV when stretched, so its dE/d ln V is −2.80 eV and its dE/dP is 67.3 meV per GPa."]}, "run_times": {"this_property": ["r²SCAN+rVV10 relaxation in a fixed cell, 3 runs (8 atoms, 256 k-points): from 6 s (1 step) to 13 s (2 steps) on 16 vCPUs (AMD EPYC), summing to 29 s.", "r²SCAN+rVV10 single point with band energies, 3 runs (8 atoms, bands at 26 k-points): from 13 s (54 k-points) to 14 s (32 k-points) on 4 vCPUs (AMD EPYC), summing to 40 s.", "Together these used 10 vCPU-minutes."]}}